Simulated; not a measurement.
{"subject": "Diffusion of Te along the Σ5 (310)[001] symmetric tilt boundary of Cu (fcc)", "series": ["Solutes and the host's own atoms diffusing along the Σ5 (310)[001] symmetric tilt boundary of Cu (fcc), in which the moving element changes", "Diffusion of Te along grain boundaries of Cu (fcc), in which the boundary changes", "Diffusion of Te along the Σ5 (310)[001] symmetric tilt boundary of metals, in which the host changes"], "method": "Plane-wave PAW r²SCAN, at a cutoff of 450 eV, with no spin–orbit coupling, zero-point energy, tunnelling or entropy. The periodic cell has 160 sites and one defect, 9.1 Å from its images. Its size is fixed, as are the atoms at its second boundary, 11.6 Å away. The perfect crystal's cell has 108 sites, and meshes that are about as dense. A learned potential proposed the defect's forms and the hops between them, some of several atoms at once, within about 4.5 Å of the boundary. An optimiser of ours then relaxed on r²SCAN's forces the forms that might be lowest, and the forms and saddles of the lowest routes, aiming at 0.03 eV/Å, on 4 k-points and with a Gaussian smearing of 0.25 eV. Those runs had no spin. It passed by those of the host's hops that the potential, corrected by the case's DFT results, put about 0.3 eV or more under their route's top. Hops in which atoms pass from site to site in a ring round the cell were left out. Each relaxed hop was traced from end to end, in steps that move no atom by more than about 1 Å, so a short one may have no points but its ends and its top. No frequencies were calculated. Each energy is a single point on 32 k-points, with a search for lower electronic states, extrapolated from a smearing of 0.15 eV. There the program solves a few k-points and interpolates to the rest, and the search's trials take a coarser mesh. The other methods are such single points on r²SCAN's deciding structures, on 32 k-points, scaled to their own volume of Cu: PBEsol (360 eV, lengths × 0.9964) and RPBE (360 eV, lengths × 1.0269). Lengths, charges and moments are r²SCAN's. A route is a chain of hops that carries Te on without end, at least partly along the named direction, and its migration barrier is its highest point over that defect's lowest form. A guest and its vacancy or extra atom travel together, within about half the cell's width, so routes on which they part are left out. Each activation energy counts from the lowest state in its own cell, so where the boundary binds the mover it can have a higher one than the crystal and still carry more. An activation energy adds the cost of forming that defect from the lowest state of Te in the same cell, with the host's atoms taken from or given to the perfect crystal.", "known_errors": "In random cases without a gap, a second search, twice as hard and on another potential, changed the easiest direction's value by 0.03 eV on average (2% of the mean value), and by over 0.1 eV in 4 of 32, and the other direction's by 0.02 eV on average (1% of the mean value), and by over 0.1 eV in 3 of 32. In tests, mostly of metals' grain boundaries, a new search in a cell of about twice the area changed the easiest direction's value by 0.15 eV on average (8% of the mean value), and by over 0.1 eV in 7 of 12, and the other direction's by 0.13 eV on average (6% of the mean value), and by over 0.1 eV in 3 of 11. One ordered boundary or interface at 0 K isn't a real one, which is more disordered and has many routes.", "lab_check": "This sort missed its lab check, of activation energies in metals. Differences between guests in one metal were off by 0.41 eV, or 148% of their measured size. Differences between metals' self-diffusion were off by 0.50 eV, or 54% of their measured size. Most guests' measurements are of the triple product, which includes segregation, and were compared with the route's top over the guest in the perfect crystal. The median of three of our higher-energy boundaries stood for a polycrystal. Each was taken in its easiest direction, though a real polycrystal needs the harder ones too.", "clean_boundary": {"method": "r²SCAN", "crystal": "fcc", "sigma": 5, "disorientation_deg": 36.87, "energy_J_m2": 0.972, "excess_volume_A": 0.33, "work_of_separation_J_m2": 2.82, "roomiest_hole_radius_A": 2.03, "roomiest_hole_radius_in_the_bulk_A": 1.79, "repeat_in_coincidence_cells": 1, "found_by": "A search of 1,189 trials on interatomic potentials, ranked by the learned PET-MAD, varied the grains' slide, the boundary's number of atoms and its repeat, at the crystal's composition. r²SCAN relaxed the lowest candidates, and this is the lowest of those that ended soundly, or the simplest that ties with it."}, "in_the_perfect_crystal": [{"defect": "Te on a site", "searched": {"PET-MAD": {"starts": 5, "forms": 1}, "r²SCAN": {"forms": 1}}, "forms": [{"form": "A", "Te": {"neighbours_A": {"Cu": [2.63, 2.63, 2.63, 2.63, 2.64, 2.64, 2.64, 2.64, 2.64, 2.64, 2.64, 2.64]}, "next_atom_beyond_those_A": 3.61, "Voronoi_volume_A3": 12.9, "from_the_nearest_Cu_site_A": 0.0, "Bader_charge_e": -0.15}, "over_the_lowest_form_eV": {"r²SCAN": 0.0}}], "lowest_form_over_the_lowest_state_of_Te_here_eV": {"r²SCAN": 0.0, "PBEsol": 0.0, "RPBE": 0.0}}, {"defect": "Te in place of Cu, with one Cu vacancy", "searched": {"PET-MAD": {"starts": 20, "forms": 5, "paths": 9}, "r²SCAN": {"forms": 2, "paths": 2, "further_tops_looked_at": 2}}, "forms": [{"form": "A", "Te": {"neighbours_A": {"Cu": [2.57, 2.57, 2.57, 2.57, 2.63, 2.63, 2.71, 2.72, 2.72, 2.72, 2.76]}, "next_atom_beyond_those_A": 3.43, "Voronoi_volume_A3": 14.4, "from_the_nearest_Cu_site_A": 0.22, "Bader_charge_e": -0.14}, "emptiest_Cu_site_before_it_was_emptied": {"neighbours_A": {"Cu": [2.53, 2.53, 2.53, 2.53, 2.53, 2.53, 2.53, 2.53, 2.53, 2.53, 2.53, 2.53]}, "next_atom_beyond_those_A": 3.58, "Voronoi_volume_A3": 11.4}, "nearest_atom_to_that_site_now_A": 2.31, "Te_to_that_A": 2.31, "over_the_lowest_form_eV": {"r²SCAN": 0.0}}, {"form": "B", "Te": {"neighbours_A": {"Cu": [2.62, 2.63, 2.63, 2.63, 2.63, 2.64, 2.64, 2.65, 2.65, 2.65, 2.65, 2.65]}, "next_atom_beyond_those_A": 3.59, "Voronoi_volume_A3": 13.0, "from_the_nearest_Cu_site_A": 0.02, "Bader_charge_e": -0.15}, "emptiest_Cu_site_before_it_was_emptied": {"neighbours_A": {"Cu": [2.53, 2.53, 2.53, 2.53, 2.53, 2.53, 2.53, 2.53, 2.53, 2.53, 2.53, 2.53]}, "next_atom_beyond_those_A": 3.58, "Voronoi_volume_A3": 11.4}, "nearest_atom_to_that_site_now_A": 2.42, "Te_to_that_A": 4.36, "over_the_lowest_form_eV": {"r²SCAN": 0.55}}], "lowest_form_over_the_lowest_state_of_Te_here_eV": {"r²SCAN": 0.6, "PBEsol": 0.73, "RPBE": 0.54}, "main_hops": [{"hop": 1, "between_forms": ["A", "A"], "atoms_that_move_A": [["Te", 2.1]], "Te_at_the_top": {"neighbours_A": {"Cu": [2.46, 2.46, 2.46, 2.47, 2.82, 2.82, 2.82, 2.82]}, "next_atom_beyond_those_A": 3.35, "Voronoi_volume_A3": 15.9, "Bader_charge_e": -0.1}, "top_over_its_two_ends_eV": {"r²SCAN": [0.47, 0.47]}, "top_over_the_lowest_form_eV": {"r²SCAN": 0.47}}, {"hop": 2, "between_forms": ["A", "B"], "atoms_that_move_A": [["Cu", 2.41]], "Cu_at_the_top": {"neighbours_A": {"Cu": [2.33, 2.34, 2.35, 2.37]}, "next_atom_beyond_those_A": 2.67, "Voronoi_volume_A3": 14.6, "Bader_charge_e": 0.08}, "top_over_its_two_ends_eV": {"r²SCAN": [0.93, 0.39]}, "top_over_the_lowest_form_eV": {"r²SCAN": 0.93}}], "lowest_route_in_any_direction": {"hops_in_a_repeat": 7, "repeat_A": 2.53, "highest_hop": 2, "migration_barrier_eV": {"r²SCAN": 0.93, "PBEsol": 0.93, "RPBE": 0.79}}}, {"defect": "Te as an interstitial, or on a site beside an interstitial Cu atom", "not_calculated": "The learned potential put this defect's forms, and any routes that it found, over 1 eV above another's."}], "at_the_boundary": [{"defect": "Te on a site", "searched": {"PET-MAD": {"starts": 25, "forms": 9}, "r²SCAN": {"forms": 1}}, "forms": [{"form": "A", "Te": {"height_A": 0.0, "neighbours_A": {"Cu": [2.69, 2.69, 2.69, 2.69, 2.7, 2.7, 2.93, 2.93, 2.93, 2.94, 2.94, 2.94, 2.98, 2.98]}, "next_atom_beyond_those_A": 3.62, "Voronoi_volume_A3": 15.6, "from_the_nearest_Cu_site_A": 0.08, "Bader_charge_e": -0.09}, "over_the_lowest_form_eV": {"r²SCAN": 0.0}}], "lowest_form_over_the_lowest_state_of_Te_here_eV": {"r²SCAN": 0.0, "PBEsol": 0.0, "RPBE": 0.0}}, {"defect": "Te in place of Cu, with one Cu vacancy", "searched": {"PET-MAD": {"starts": 202, "forms": 157, "paths": 202}, "r²SCAN": {"forms": 21, "paths": 17, "further_tops_looked_at": 3}}, "forms": [{"form": "A", "Te": {"height_A": 0.4, "neighbours_A": {"Cu": [2.63, 2.64, 2.67, 2.78, 2.8, 2.81, 2.9, 2.92, 3.13, 3.18, 3.2, 3.26]}, "next_atom_beyond_those_A": 3.45, "Voronoi_volume_A3": 17.4, "from_the_nearest_Cu_site_A": 0.75, "Bader_charge_e": -0.18}, "emptiest_Cu_site_before_it_was_emptied": {"height_A": 1.15, "neighbours_A": {"Cu": [2.29, 2.42, 2.44, 2.44, 2.44, 2.51, 2.52, 2.52, 2.65, 2.65]}, "next_atom_beyond_those_A": 3.43, "Voronoi_volume_A3": 11.9}, "nearest_atom_to_that_site_now_A": 1.55, "Te_to_that_A": 1.55, "over_the_lowest_form_eV": {"r²SCAN": 0.0}}, {"form": "B", "Te": {"height_A": 1.28, "neighbours_A": {"Cu": [2.52, 2.53, 2.59, 2.61, 2.62, 2.62]}, "next_atom_beyond_those_A": 3.06, "Voronoi_volume_A3": 16.6, "from_the_nearest_Cu_site_A": 1.19, "Bader_charge_e": -0.17}, "emptiest_Cu_site_before_it_was_emptied": {"height_A": 2.1, "neighbours_A": {"Cu": [2.41, 2.42, 2.51, 2.51, 2.53, 2.53, 2.55, 2.55, 2.55, 2.55, 2.83, 2.83]}, "next_atom_beyond_those_A": 3.56, "Voronoi_volume_A3": 11.8}, "nearest_atom_to_that_site_now_A": 1.33, "Te_to_that_A": 1.33, "over_the_lowest_form_eV": {"r²SCAN": 0.46}}, {"form": "C", "Te": {"height_A": 1.28, "neighbours_A": {"Cu": [2.5, 2.52, 2.56, 2.6, 2.62, 2.75, 2.77, 2.9, 3.07]}, "next_atom_beyond_those_A": 3.24, "Voronoi_volume_A3": 16.2, "from_the_nearest_Cu_site_A": 0.64, "Bader_charge_e": -0.16}, "emptiest_Cu_site_before_it_was_emptied": {"height_A": 2.71, "neighbours_A": {"Cu": [2.44, 2.44, 2.5, 2.51, 2.51, 2.52, 2.52, 2.54, 2.56, 2.56, 2.56, 2.89]}, "next_atom_beyond_those_A": 3.55, "Voronoi_volume_A3": 11.6}, "nearest_atom_to_that_site_now_A": 1.89, "Te_to_that_A": 1.89, "over_the_lowest_form_eV": {"r²SCAN": 0.53}}, {"form": "D", "Te": {"height_A": 0.92, "neighbours_A": {"Cu": [2.52, 2.58, 2.58, 2.64, 2.67, 2.75, 2.76, 2.92, 2.96, 2.97]}, "next_atom_beyond_those_A": 3.29, "Voronoi_volume_A3": 16.1, "from_the_nearest_Cu_site_A": 1.23, "Bader_charge_e": -0.17}, "emptiest_Cu_site_before_it_was_emptied": {"height_A": 1.15, "neighbours_A": {"Cu": [2.29, 2.42, 2.44, 2.44, 2.44, 2.51, 2.52, 2.52, 2.65, 2.65]}, "next_atom_beyond_those_A": 3.43, "Voronoi_volume_A3": 11.9}, "nearest_atom_to_that_site_now_A": 1.45, "Te_to_that_A": 1.45, "host_atoms_well_off_their_sites": 1, "over_the_lowest_form_eV": {"r²SCAN": 0.58}}, {"form": "E", "Te": {"height_A": 1.12, "neighbours_A": {"Cu": [2.42, 2.5, 2.57, 2.63, 2.64, 2.68, 2.7, 2.78]}, "next_atom_beyond_those_A": 3.11, "Voronoi_volume_A3": 15.8, "from_the_nearest_Cu_site_A": 0.28, "Bader_charge_e": -0.19}, "emptiest_Cu_site_before_it_was_emptied": {"height_A": 1.56, "neighbours_A": {"Cu": [2.43, 2.43, 2.52, 2.52, 2.53, 2.53, 2.53, 2.55, 2.55, 2.56, 2.82, 3.13]}, "next_atom_beyond_those_A": 3.55, "Voronoi_volume_A3": 12.2}, "nearest_atom_to_that_site_now_A": 2.23, "Te_to_that_A": 2.28, "over_the_lowest_form_eV": {"r²SCAN": 0.83}}, {"form": "F", "Te": {"height_A": 1.07, "neighbours_A": {"Cu": [2.41, 2.54, 2.55, 2.59, 2.65, 2.66, 2.68, 2.72, 2.78, 2.84]}, "next_atom_beyond_those_A": 3.52, "Voronoi_volume_A3": 14.4, "from_the_nearest_Cu_site_A": 0.13, "Bader_charge_e": -0.2}, "emptiest_Cu_site_before_it_was_emptied": {"height_A": 1.15, "neighbours_A": {"Cu": [2.29, 2.42, 2.44, 2.44, 2.44, 2.51, 2.52, 2.52, 2.65, 2.65]}, "next_atom_beyond_those_A": 3.43, "Voronoi_volume_A3": 11.9}, "nearest_atom_to_that_site_now_A": 2.04, "Te_to_that_A": 3.53, "over_the_lowest_form_eV": {"r²SCAN": 0.93}}, {"form": "G", "Te": {"height_A": 1.06, "neighbours_A": {"Cu": [2.4, 2.59, 2.59, 2.6, 2.62, 2.62, 2.72, 2.84, 2.94, 2.95]}, "next_atom_beyond_those_A": 3.44, "Voronoi_volume_A3": 14.9, "from_the_nearest_Cu_site_A": 0.24, "Bader_charge_e": -0.21}, "emptiest_Cu_site_before_it_was_emptied": {"height_A": 2.1, "neighbours_A": {"Cu": [2.41, 2.42, 2.51, 2.51, 2.53, 2.53, 2.55, 2.55, 2.55, 2.55, 2.83, 2.83]}, "next_atom_beyond_those_A": 3.56, "Voronoi_volume_A3": 11.8}, "nearest_atom_to_that_site_now_A": 2.02, "Te_to_that_A": 3.37, "over_the_lowest_form_eV": {"r²SCAN": 1.02}}, {"form": "H", "Te": {"height_A": 1.06, "neighbours_A": {"Cu": [2.4, 2.56, 2.57, 2.58, 2.64, 2.69, 2.71, 2.74, 2.79, 2.99]}, "next_atom_beyond_those_A": 3.51, "Voronoi_volume_A3": 14.6, "from_the_nearest_Cu_site_A": 0.12, "Bader_charge_e": -0.18}, "emptiest_Cu_site_before_it_was_emptied": {"height_A": 0.0, "neighbours_A": {"Cu": [2.41, 2.41, 2.43, 2.43, 2.43, 2.43, 2.51, 2.51, 2.56, 2.56]}, "next_atom_beyond_those_A": 3.46, "Voronoi_volume_A3": 11.4}, "nearest_atom_to_that_site_now_A": 2.13, "Te_to_that_A": 4.38, "over_the_lowest_form_eV": {"r²SCAN": 1.07}}, {"form": "I", "Te": {"height_A": 1.07, "neighbours_A": {"Cu": [2.41, 2.55, 2.57, 2.57, 2.66, 2.7, 2.73, 2.74, 2.78, 2.78]}, "next_atom_beyond_those_A": 3.48, "Voronoi_volume_A3": 14.4, "from_the_nearest_Cu_site_A": 0.16, "Bader_charge_e": -0.19}, "emptiest_Cu_site_before_it_was_emptied": {"height_A": 1.56, "neighbours_A": {"Cu": [2.43, 2.43, 2.52, 2.52, 2.53, 2.53, 2.53, 2.55, 2.55, 2.56, 2.82, 3.13]}, "next_atom_beyond_those_A": 3.55, "Voronoi_volume_A3": 12.2}, "nearest_atom_to_that_site_now_A": 2.29, "Te_to_that_A": 4.21, "over_the_lowest_form_eV": {"r²SCAN": 1.26}}], "lowest_form_over_the_lowest_state_of_Te_here_eV": {"r²SCAN": 0.03, "PBEsol": 0.12, "RPBE": 0.05}, "main_hops": [{"hop": 1, "between_forms": ["G", "D"], "atoms_that_move_A": [["Cu", 2.28], ["Te", 1.3]], "Te_at_the_top": {"height_A": 0.98, "neighbours_A": {"Cu": [2.44, 2.54, 2.59, 2.61, 2.74, 2.76, 2.8, 2.88, 3.01, 3.02, 3.1]}, "next_atom_beyond_those_A": 3.3, "Voronoi_volume_A3": 15.5, "Bader_charge_e": -0.2}, "top_over_its_two_ends_eV": {"r²SCAN": [0.11, 0.54]}, "top_over_the_lowest_form_eV": {"r²SCAN": 1.12}}, {"hop": 2, "between_forms": ["F", "C"], "atoms_that_move_A": [["Cu", 2.19]], "Cu_at_the_top": {"height_A": 2.12, "neighbours_A": {"Cu": [2.3, 2.35, 2.52, 2.55, 2.76, 2.8], "Te": [2.52]}, "next_atom_beyond_those_A": 2.98, "Voronoi_volume_A3": 14.8, "Bader_charge_e": 0.08}, "top_over_its_two_ends_eV": {"r²SCAN": [0.29, 0.7]}, "top_over_the_lowest_form_eV": {"r²SCAN": 1.23}}, {"hop": 3, "between_forms": ["E", "F"], "atoms_that_move_A": [["Cu", 2.56]], "Cu_at_the_top": {"height_A": 1.09, "neighbours_A": {"Cu": [2.35, 2.42, 2.44, 2.44]}, "next_atom_beyond_those_A": 2.71, "Voronoi_volume_A3": 15.0, "Bader_charge_e": 0.07}, "top_over_its_two_ends_eV": {"r²SCAN": [0.43, 0.33]}, "top_over_the_lowest_form_eV": {"r²SCAN": 1.26}}, {"hop": 4, "between_forms": ["B", "I"], "atoms_that_move_A": [["Cu", 2.38], ["Te", 1.06]], "Te_at_the_top": {"height_A": 1.12, "neighbours_A": {"Cu": [2.44, 2.52, 2.57, 2.61, 2.67, 2.75, 2.75, 2.79, 2.81, 2.81]}, "next_atom_beyond_those_A": 3.4, "Voronoi_volume_A3": 14.7, "Bader_charge_e": -0.19}, "top_over_its_two_ends_eV": {"r²SCAN": [0.89, 0.09]}, "top_over_the_lowest_form_eV": {"r²SCAN": 1.35}}, {"hop": 5, "between_forms": ["one that isn't listed", "one that isn't listed"], "atoms_that_move_A": [["Cu", 2.48]], "Cu_at_the_top": {"height_A": 0.0, "neighbours_A": {"Cu": [2.38, 2.38, 2.57, 2.57, 2.57, 2.58, 2.59]}, "next_atom_beyond_those_A": 2.9, "Voronoi_volume_A3": 15.7, "Bader_charge_e": 0.07}, "top_over_the_lowest_form_eV": {"r²SCAN": 1.35}}, {"hop": 6, "between_forms": ["B", "C"], "atoms_that_move_A": [["Cu", 2.81], ["Te", 1.18]], "Te_at_the_top": {"height_A": 1.06, "neighbours_A": {"Cu": [2.41, 2.41, 2.53, 2.6, 2.64, 2.71, 2.72, 2.77, 2.9]}, "next_atom_beyond_those_A": 3.41, "Voronoi_volume_A3": 14.7, "Bader_charge_e": -0.18}, "top_over_its_two_ends_eV": {"r²SCAN": [0.96, 0.89]}, "top_over_the_lowest_form_eV": {"r²SCAN": 1.42}}, {"hop": 7, "between_forms": ["H", "I"], "atoms_that_move_A": [["Cu", 2.16]], "Cu_at_the_top": {"height_A": 0.46, "neighbours_A": {"Cu": [2.38, 2.39, 2.4, 2.46, 2.55, 2.56, 2.68, 2.92]}, "next_atom_beyond_those_A": 3.01, "Voronoi_volume_A3": 14.5, "Bader_charge_e": 0.05}, "top_over_its_two_ends_eV": {"r²SCAN": [0.36, 0.18]}, "top_over_the_lowest_form_eV": {"r²SCAN": 1.43}}], "lowest_route_along_[001]": {"hops_in_a_repeat": 12, "repeat_A": {"[001]": 3.58, "[1-30]": 0.0}, "highest_hop": 3, "migration_barrier_eV": {"r²SCAN": 1.26, "PBEsol": 1.34, "RPBE": 1.09}}, "lowest_route_along_[1-30]": {"hops_in_a_repeat": 15, "repeat_A": {"[001]": 0.0, "[1-30]": 5.65}, "highest_hop": 7, "migration_barrier_eV": {"r²SCAN": 1.43, "PBEsol": 1.54, "RPBE": 1.23}}}, {"defect": "Te as an interstitial, or on a site beside an interstitial Cu atom", "searched": {"PET-MAD": {"starts": 141, "forms": 68, "paths": 718}, "r²SCAN": {"forms": 11, "paths": 10, "further_tops_looked_at": 29}}, "forms": [{"form": "A", "Te": {"height_A": 0.01, "neighbours_A": {"Cu": [2.68, 2.68, 2.69, 2.69, 2.73, 2.74, 2.9, 2.92, 2.98, 3.0, 3.0, 3.01, 3.01, 3.05]}, "next_atom_beyond_those_A": 3.48, "Voronoi_volume_A3": 15.8, "from_the_nearest_Cu_site_A": 0.15, "Bader_charge_e": -0.08}, "Cu_atom_farthest_off_a_site": {"height_A": 0.03, "neighbours_A": {"Cu": [2.3, 2.31, 2.32, 2.35, 2.35, 2.36, 2.36, 2.53, 2.53, 2.74, 2.82]}, "next_atom_beyond_those_A": 3.78, "Voronoi_volume_A3": 10.4, "from_the_nearest_Cu_site_A": 1.91}, "Te_to_that_A": 3.89, "host_atoms_well_off_their_sites": 1, "over_the_lowest_form_eV": {"r²SCAN": 0.0}}, {"form": "B", "Te": {"height_A": 1.33, "neighbours_A": {"Cu": [2.54, 2.63, 2.65, 2.66, 2.67, 2.72, 2.75, 2.76, 2.88, 3.14]}, "next_atom_beyond_those_A": 3.26, "Voronoi_volume_A3": 16.0, "from_the_nearest_Cu_site_A": 1.15, "Bader_charge_e": -0.13}, "Cu_atom_farthest_off_a_site": {"height_A": 0.24, "neighbours_A": {"Cu": [2.33, 2.34, 2.35, 2.38, 2.39, 2.41, 2.42, 2.49, 2.49, 2.5]}, "next_atom_beyond_those_A": 3.21, "Voronoi_volume_A3": 10.6, "from_the_nearest_Cu_site_A": 1.9}, "Te_to_that_A": 4.44, "host_atoms_well_off_their_sites": 2, "over_the_lowest_form_eV": {"r²SCAN": 0.46}}, {"form": "C", "Te": {"height_A": 1.47, "neighbours_A": {"Cu": [2.5, 2.56, 2.59, 2.61, 2.64, 2.67, 2.69, 2.71, 2.75, 2.76, 2.99, 3.15]}, "next_atom_beyond_those_A": 3.54, "Voronoi_volume_A3": 14.2, "from_the_nearest_Cu_site_A": 0.1, "Bader_charge_e": -0.12}, "Cu_atom_farthest_off_a_site": {"height_A": 0.06, "neighbours_A": {"Cu": [2.3, 2.31, 2.31, 2.32, 2.33, 2.35, 2.36, 2.5, 2.51, 2.76, 2.91]}, "next_atom_beyond_those_A": 3.77, "Voronoi_volume_A3": 10.3, "from_the_nearest_Cu_site_A": 1.97}, "Te_to_that_A": 4.08, "host_atoms_well_off_their_sites": 1, "over_the_lowest_form_eV": {"r²SCAN": 0.74}}, {"form": "D", "Te": {"height_A": 1.98, "neighbours_A": {"Cu": [2.51, 2.52, 2.6, 2.61, 2.64, 2.64, 2.7, 2.77, 2.78, 2.78, 2.96, 3.07]}, "next_atom_beyond_those_A": 3.51, "Voronoi_volume_A3": 14.1, "from_the_nearest_Cu_site_A": 0.12, "Bader_charge_e": -0.16}, "Cu_atom_farthest_off_a_site": {"height_A": 0.14, "neighbours_A": {"Cu": [2.29, 2.3, 2.31, 2.32, 2.35, 2.35, 2.4, 2.46, 2.54, 2.65]}, "next_atom_beyond_those_A": 2.98, "Voronoi_volume_A3": 10.3, "from_the_nearest_Cu_site_A": 1.92}, "Te_to_that_A": 4.16, "host_atoms_well_off_their_sites": 1, "over_the_lowest_form_eV": {"r²SCAN": 0.76}}, {"form": "E", "Te": {"height_A": 0.9, "neighbours_A": {"Cu": [2.51, 2.52, 2.59, 2.61, 2.69, 2.71, 2.73, 2.88, 2.97, 3.14]}, "next_atom_beyond_those_A": 3.19, "Voronoi_volume_A3": 15.2, "from_the_nearest_Cu_site_A": 1.17, "Bader_charge_e": -0.15}, "Cu_atom_farthest_off_a_site": {"height_A": 0.42, "neighbours_A": {"Cu": [2.33, 2.34, 2.42, 2.43, 2.44, 2.44, 2.55, 2.65, 2.85], "Te": [2.69]}, "next_atom_beyond_those_A": 3.19, "Voronoi_volume_A3": 12.1, "from_the_nearest_Cu_site_A": 1.77}, "Te_to_that_A": 2.69, "host_atoms_well_off_their_sites": 3, "over_the_lowest_form_eV": {"r²SCAN": 0.87}}], "lowest_form_over_the_lowest_state_of_Te_here_eV": {"r²SCAN": 0.26, "PBEsol": 0.25, "RPBE": 0.23}, "main_hops": [{"hop": 1, "between_forms": ["B", "one that isn't listed"], "atoms_that_move_A": [["Cu", 1.97], ["Cu", 1.81], ["Te", 1.27]], "Te_at_the_top": {"height_A": 1.12, "neighbours_A": {"Cu": [2.45, 2.52, 2.54, 2.55, 2.58, 2.77, 2.77, 2.86, 2.95, 3.01, 3.08]}, "next_atom_beyond_those_A": 3.24, "Voronoi_volume_A3": 14.8, "Bader_charge_e": -0.11}, "top_over_the_lowest_form_eV": {"r²SCAN": 0.9}}, {"hop": 2, "between_forms": ["D", "B"], "atoms_that_move_A": [["Cu", 2.01], ["Te", 1.08]], "Te_at_the_top": {"height_A": 1.78, "neighbours_A": {"Cu": [2.53, 2.55, 2.55, 2.62, 2.68, 2.72, 2.81, 2.84, 2.88, 2.96, 3.02, 3.03]}, "next_atom_beyond_those_A": 3.35, "Voronoi_volume_A3": 14.8, "Bader_charge_e": -0.13}, "top_over_its_two_ends_eV": {"r²SCAN": [0.19, 0.5]}, "top_over_the_lowest_form_eV": {"r²SCAN": 0.96}}, {"hop": 3, "between_forms": ["one that isn't listed", "one that isn't listed"], "atoms_that_move_A": [["Cu", 1.42], ["Cu", 1.26], ["Cu", 1.04], ["Cu", 0.92]], "Cu_at_the_top": {"height_A": 0.56, "neighbours_A": {"Cu": [2.32, 2.37, 2.37, 2.38, 2.39, 2.41, 2.55, 2.61, 2.83]}, "next_atom_beyond_those_A": 3.02, "Voronoi_volume_A3": 11.9, "Bader_charge_e": -0.02}, "top_over_the_lowest_form_eV": {"r²SCAN": 0.98}}, {"hop": 4, "between_forms": ["one that isn't listed", "one that isn't listed"], "atoms_that_move_A": [["Cu", 1.66], ["Te", 1.23], ["Cu", 1.2]], "Te_at_the_top": {"height_A": 0.84, "neighbours_A": {"Cu": [2.44, 2.46, 2.59, 2.6, 2.62, 2.69, 2.73, 2.76, 2.88, 3.03]}, "next_atom_beyond_those_A": 3.34, "Voronoi_volume_A3": 14.5, "Bader_charge_e": -0.15}, "top_over_the_lowest_form_eV": {"r²SCAN": 0.98}}, {"hop": 5, "between_forms": ["one that isn't listed", "D"], "atoms_that_move_A": [["Cu", 1.44], ["Cu", 1.33], ["Te", 1.21], ["Cu", 0.87]], "Te_at_the_top": {"height_A": 1.79, "neighbours_A": {"Cu": [2.48, 2.52, 2.54, 2.62, 2.63, 2.66, 2.72, 2.8, 2.82]}, "next_atom_beyond_those_A": 3.16, "Voronoi_volume_A3": 14.8, "Bader_charge_e": -0.16}, "top_over_the_lowest_form_eV": {"r²SCAN": 1.04}}, {"hop": 6, "between_forms": ["C", "one that isn't listed"], "atoms_that_move_A": [["Cu", 1.71], ["Cu", 1.54], ["Te", 1.41], ["Cu", 0.86]], "Te_at_the_top": {"height_A": 1.56, "neighbours_A": {"Cu": [2.47, 2.55, 2.55, 2.65, 2.66, 2.69, 2.71, 2.73, 2.8, 2.89]}, "next_atom_beyond_those_A": 3.21, "Voronoi_volume_A3": 14.5, "Bader_charge_e": -0.14}, "top_over_the_lowest_form_eV": {"r²SCAN": 1.08}}, {"hop": 7, "between_forms": ["E", "C"], "atoms_that_move_A": [["Cu", 1.98], ["Cu", 1.8], ["Cu", 1.73], ["Cu", 1.66], ["Te", 1.49]], "Te_at_the_top": {"height_A": 0.91, "neighbours_A": {"Cu": [2.53, 2.55, 2.56, 2.64, 2.64, 2.73, 2.74, 2.79, 2.91, 3.0, 3.06, 3.11]}, "next_atom_beyond_those_A": 3.42, "Voronoi_volume_A3": 14.9, "Bader_charge_e": -0.13}, "top_over_its_two_ends_eV": {"r²SCAN": [0.28, 0.41]}, "top_over_the_lowest_form_eV": {"r²SCAN": 1.14}}, {"hop": 8, "between_forms": ["one that isn't listed", "one that isn't listed"], "atoms_that_move_A": [["Cu", 1.75], ["Cu", 1.56], ["Cu", 0.93]], "Cu_at_the_top": {"height_A": 0.73, "neighbours_A": {"Cu": [2.31, 2.32, 2.35, 2.37, 2.47, 2.53, 2.55, 2.64, 2.89]}, "next_atom_beyond_those_A": 2.96, "Voronoi_volume_A3": 12.0, "Bader_charge_e": -0.01}, "top_over_the_lowest_form_eV": {"r²SCAN": 1.15}}], "lowest_route_along_[001]": {"highest_hop": 4, "migration_barrier_eV": {"r²SCAN": 0.98, "PBEsol": 1.1, "RPBE": 0.88}}, "lowest_route_along_[1-30]": {"highest_hop": 8, "migration_barrier_eV": {"r²SCAN": 1.15, "PBEsol": 1.26, "RPBE": 1.02}}}], "result": {"in the perfect crystal": {"carried_in_r²SCAN_by": "Te in place of Cu, with one Cu vacancy", "activation_energy_eV": {"r²SCAN": 1.54, "PBEsol": 1.66, "RPBE": 1.34}}, "along [001]": {"carried_in_r²SCAN_by": "Te as an interstitial, or on a site beside an interstitial Cu atom", "activation_energy_eV": {"r²SCAN": 1.24, "PBEsol": 1.35, "RPBE": 1.11}}, "along [1-30]": {"carried_in_r²SCAN_by": "Te as an interstitial, or on a site beside an interstitial Cu atom", "activation_energy_eV": {"r²SCAN": 1.42, "PBEsol": 1.51, "RPBE": 1.25}}, "segregation_energy_eV_negative_if_bound": {"r²SCAN": -1.16, "PBEsol": -1.18, "RPBE": -0.98}, "easiest_top_over_the_lowest_state_in_the_perfect_crystal_eV": {"r²SCAN": 0.08, "PBEsol": 0.17, "RPBE": 0.13}, "easiest_direction_less_the_perfect_crystal_eV": {"r²SCAN": -0.3, "PBEsol": -0.31, "RPBE": -0.23}, "agreement": "The methods agree on the sign. In r²SCAN, PBEsol and RPBE the activation energy is lower along the boundary. They span 0.08 eV, or 26% of the largest.", "with_the_segregation_energy_counted": {"about": "That difference plus the segregation energy is the change in the activation energy of the flux of Te, while it's dilute and in equilibrium with the perfect crystal. A strongly bound one soon fills its sites, and then gains less.", "easiest_direction_less_the_perfect_crystal_eV": {"r²SCAN": -1.46, "PBEsol": -1.49, "RPBE": -1.21}, "agreement": "The methods agree on the sign. In r²SCAN, PBEsol and RPBE that flux has a lower activation energy along the boundary. They span 0.28 eV, or 19% of the largest."}, "log10_rates": {"about": "The common logarithm of (kT/h) exp(−E/kT), per second, with that activation energy as E. The prefactor is assumed, and entropies and correlation are left out, so it may be off by a few powers of ten.", "at_100_C": {"easiest direction": {"r²SCAN": -3.9, "PBEsol": -5.3, "RPBE": -2.1, "spread": 3.2}, "perfect crystal": {"r²SCAN": -7.9, "PBEsol": -9.5, "RPBE": -5.2, "spread": 4.3}}, "at_400_C": {"easiest direction": {"r²SCAN": 3.9, "PBEsol": 3.0, "RPBE": 4.8, "spread": 1.8}, "perfect crystal": {"r²SCAN": 1.6, "PBEsol": 0.7, "RPBE": 3.1, "spread": 2.4}}}}, "structures": {"of": "Te as an interstitial, or on a site beside an interstitial Cu atom, at the boundary, relaxed in r²SCAN", "cell_A": [[7.1513, 5.6536, 0.0], [-7.1513, 5.6536, 0.0], [0.0, 0.0, 23.2678]], "boundary_at_z_A": 11.63, "symbols": "Cu Cu Cu Cu Cu Cu Cu Cu Cu Cu Cu Cu Cu Cu Cu Cu Cu Cu Cu Cu Cu Cu Cu Cu Cu Cu Cu Cu Cu Cu Cu Cu Cu Cu Cu Cu Cu Cu Cu Cu Cu Cu Cu Cu Cu Cu Cu Cu Cu Cu Cu Cu Cu Cu Cu Cu Cu Cu Cu Cu Cu Cu Cu Cu Cu Cu Cu Cu Cu Cu Cu Cu Cu Cu Cu Cu Cu Cu Cu Cu Cu Cu Cu Cu Cu Cu Cu Cu Cu Cu Cu Cu Cu Cu Cu Cu Cu Cu Cu Cu Cu Cu Cu Cu Cu Cu Cu Cu Cu Cu Cu Cu Cu Cu Cu Cu Cu Cu Cu Cu Cu Cu Cu Cu Cu Cu Cu Cu Cu Cu Cu Cu Cu Cu Cu Cu Cu Cu Cu Cu Cu Cu Cu Cu Cu Cu Cu Cu Cu Cu Cu Cu Cu Cu Cu Cu Cu Cu Cu Cu Te", "lowest_form_A": [[-0.89, 10.37, 0.0], [-2.68, 6.55, 0.0], [-2.68, 8.78, 1.15], [-0.89, 7.06, 1.56], [-0.89, 7.06, 21.7], [-2.68, 8.78, 22.12], [2.68, 4.71, 0.0], [0.89, 0.9, 0.0], [0.89, 3.13, 1.15], [2.68, 1.4, 1.56], [2.68, 1.4, 21.7], [0.89, 3.13, 22.12], [2.68, 10.37, 0.0], [0.89, 6.55, 0.0], [0.89, 8.78, 1.15], [2.68, 7.06, 1.56], [2.68, 7.06, 21.7], [0.89, 8.78, 22.12], [6.26, 10.37, 0.0], [4.47, 6.55, 0.0], [4.47, 8.78, 1.15], [6.26, 7.06, 1.56], [6.26, 7.06, 21.7], [4.47, 8.78, 22.12], [-2.68, 11.01, 2.08], [-0.89, 9.35, 2.69], [-2.68, 7.6, 3.27], [-0.89, 5.92, 3.8], [-2.68, 9.88, 4.35], [-0.88, 8.18, 4.94], [-2.67, 6.48, 5.5], [-0.9, 10.44, 6.04], [-2.68, 8.74, 6.59], [-0.86, 7.03, 7.21], [-2.7, 10.98, 7.72], [-0.9, 9.31, 8.28], [-2.68, 7.56, 8.78], [-0.89, 5.88, 9.5], [-2.66, 9.91, 9.99], [-1.08, 8.1, 10.44], [-2.69, 6.47, 11.62], [-0.88, 10.31, 11.63], [-1.12, 8.11, 12.82], [-2.67, 9.93, 13.28], [-0.89, 5.9, 13.75], [-2.69, 7.58, 14.5], [-0.91, 9.32, 14.99], [-2.7, 11.0, 15.54], [-0.85, 7.04, 16.05], [-2.68, 8.76, 16.68], [-0.9, 10.45, 17.23], [-2.67, 6.49, 17.76], [-0.88, 8.18, 18.32], [-2.68, 9.89, 18.91], [-0.89, 5.93, 19.46], [-2.68, 7.61, 19.99], [-0.89, 9.35, 20.58], [-2.68, 11.01, 21.18], [0.89, 5.35, 2.08], [2.68, 3.69, 2.68], [0.89, 1.95, 3.26], [2.69, 0.27, 3.8], [0.9, 4.22, 4.35], [2.68, 2.53, 4.93], [0.9, 0.83, 5.47], [2.67, 4.78, 6.05], [0.9, 3.09, 6.61], [2.68, 1.39, 7.16], [0.9, 5.34, 7.79], [2.68, 3.66, 8.29], [0.9, 1.94, 8.85], [2.74, 0.26, 9.42], [0.9, 4.18, 10.04], [2.82, 2.5, 10.44], [0.9, -1.33, 13.44], [2.76, 4.65, 11.63], [2.84, 2.51, 12.83], [0.9, 4.2, 13.2], [2.74, 0.27, 13.85], [0.9, 1.96, 14.41], [2.68, 3.68, 14.97], [0.9, 5.36, 15.47], [2.67, 1.4, 16.11], [0.9, 3.1, 16.66], [2.67, 4.8, 17.22], [0.9, 0.84, 17.8], [2.68, 2.54, 18.34], [0.9, 4.23, 18.92], [2.69, 0.28, 19.46], [0.9, 1.95, 20.01], [2.68, 3.7, 20.59], [0.9, 5.36, 21.18], [0.89, 11.01, 2.09], [2.68, 9.35, 2.69], [0.89, 7.6, 3.27], [2.68, 5.92, 3.8], [0.89, 9.88, 4.37], [2.67, 8.18, 4.94], [0.89, 6.47, 5.5], [2.69, 10.44, 6.04], [0.9, 8.73, 6.64], [2.65, 7.03, 7.21], [0.9, 11.02, 7.69], [2.7, 9.31, 8.27], [0.9, 7.58, 9.0], [2.69, 5.88, 9.51], [0.9, 9.94, 9.83], [2.88, 8.1, 10.44], [0.9, 6.2, 11.57], [2.67, 10.31, 11.63], [2.91, 8.11, 12.82], [0.9, 8.5, 11.66], [2.68, 5.9, 13.75], [0.9, 7.6, 14.25], [2.7, 9.32, 14.98], [0.89, 11.04, 15.59], [2.64, 7.04, 16.05], [0.9, 8.75, 16.62], [2.69, 10.45, 17.23], [0.9, 6.48, 17.76], [2.67, 8.18, 18.32], [0.9, 9.89, 18.9], [2.68, 5.93, 19.46], [0.9, 7.6, 19.99], [2.68, 9.35, 20.58], [0.9, 11.01, 21.18], [4.47, 11.01, 2.08], [6.26, 9.35, 2.68], [4.46, 7.6, 3.27], [6.25, 5.92, 3.8], [4.47, 9.88, 4.35], [6.26, 8.18, 4.93], [4.46, 6.48, 5.5], [6.27, 10.44, 6.05], [4.47, 8.74, 6.59], [6.27, 7.04, 7.16], [4.49, 10.98, 7.72], [6.26, 9.31, 8.29], [4.48, 7.57, 8.78], [6.2, 5.91, 9.42], [4.46, 9.91, 9.99], [6.11, 8.16, 10.44], [4.47, 6.47, 11.62], [6.19, 10.32, 11.63], [6.11, 8.17, 12.83], [4.46, 9.94, 13.27], [6.2, 5.93, 13.85], [4.48, 7.58, 14.49], [6.27, 9.33, 14.97], [4.5, 11.0, 15.54], [6.27, 7.05, 16.11], [4.47, 8.75, 16.68], [6.28, 10.45, 17.22], [4.46, 6.49, 17.76], [6.26, 8.19, 18.34], [4.47, 9.89, 18.91], [6.25, 5.93, 19.46], [4.46, 7.61, 19.99], [6.26, 9.35, 20.59], [4.47, 11.01, 21.18], [0.89, 1.08, 11.64]], "top_of_the_easiest_route_A": [[-0.89, 10.37, 0.0], [-2.68, 6.55, 0.0], [-2.68, 8.78, 1.15], [-0.89, 7.06, 1.56], [-0.89, 7.06, 21.7], [-2.68, 8.78, 22.12], [2.68, 4.71, 0.0], [0.89, 0.9, 0.0], [0.89, 3.13, 1.15], [2.68, 1.4, 1.56], [2.68, 1.4, 21.7], [0.89, 3.13, 22.12], [2.68, 10.37, 0.0], [0.89, 6.55, 0.0], [0.89, 8.78, 1.15], [2.68, 7.06, 1.56], [2.68, 7.06, 21.7], [0.89, 8.78, 22.12], [6.26, 10.37, 0.0], [4.47, 6.55, 0.0], [4.47, 8.78, 1.15], [6.26, 7.06, 1.56], [6.26, 7.06, 21.7], [4.47, 8.78, 22.12], [-2.68, 10.99, 2.08], [-0.9, 9.32, 2.68], [-2.68, 7.56, 3.26], [-0.89, 5.87, 3.78], [-2.69, 9.82, 4.35], [-0.9, 8.1, 4.92], [-2.68, 6.39, 5.46], [-0.9, 10.34, 6.02], [-2.69, 8.62, 6.59], [-0.91, 6.91, 7.15], [-2.7, 10.84, 7.7], [-0.9, 9.16, 8.25], [-2.69, 7.42, 8.85], [-0.94, 5.75, 9.46], [-0.9, 8.01, 10.43], [-2.52, 6.52, 11.62], [0.88, 11.88, 11.08], [-0.99, 8.27, 12.81], [-2.56, 10.17, 13.2], [-0.86, 6.06, 13.78], [-2.58, 7.71, 14.5], [-0.87, 9.49, 14.98], [-2.64, 11.17, 15.46], [-0.91, 7.12, 16.18], [-2.66, 8.88, 16.67], [-0.89, 10.56, 17.22], [-2.68, 6.57, 17.8], [-0.89, 8.27, 18.37], [-2.68, 9.95, 18.92], [-0.88, 5.97, 19.46], [-2.68, 7.65, 20.01], [-0.89, 9.39, 20.61], [-2.68, 11.03, 21.19], [0.89, 5.34, 2.07], [2.68, 3.66, 2.68], [0.89, 1.9, 3.25], [2.68, 0.22, 3.78], [0.89, 4.16, 4.34], [2.68, 2.45, 4.92], [0.89, 0.74, 5.46], [2.66, 4.68, 6.04], [0.88, 2.97, 6.58], [2.68, 1.26, 7.14], [0.86, 5.2, 7.71], [2.66, 3.48, 8.26], [0.87, 1.79, 8.83], [2.71, 0.1, 9.38], [0.83, 4.04, 9.95], [4.47, -1.57, 9.95], [0.75, 2.7, 12.01], [2.62, 4.59, 11.58], [3.04, 2.58, 12.8], [0.99, 4.57, 13.35], [2.7, 0.45, 13.82], [0.93, 2.07, 14.34], [2.76, 3.83, 14.92], [0.92, 5.44, 15.58], [2.71, 1.53, 16.08], [0.92, 3.17, 16.61], [2.71, 4.88, 17.2], [0.91, 0.92, 17.77], [2.69, 2.61, 18.33], [0.91, 4.28, 18.89], [2.69, 0.32, 19.47], [0.9, 1.99, 19.99], [2.68, 3.73, 20.59], [0.9, 5.37, 21.17], [0.89, 10.99, 2.07], [2.68, 9.32, 2.68], [0.89, 7.56, 3.26], [2.68, 5.87, 3.79], [0.89, 9.82, 4.34], [2.68, 8.11, 4.91], [0.88, 6.39, 5.48], [2.69, 10.35, 6.0], [0.89, 8.63, 6.58], [2.67, 6.92, 7.14], [0.91, 10.87, 7.69], [2.7, 9.19, 8.19], [0.87, 7.42, 8.8], [2.64, 5.7, 9.37], [0.95, 9.7, 9.9], [2.76, 7.94, 10.26], [0.75, 6.24, 11.21], [2.82, 10.48, 11.64], [4.45, 8.35, 12.04], [-2.73, 9.64, 9.96], [2.82, 6.15, 13.7], [0.8, 7.68, 14.65], [2.63, 9.47, 14.94], [0.9, 11.17, 15.56], [2.71, 7.16, 16.09], [0.89, 8.88, 16.72], [2.68, 10.54, 17.22], [0.92, 6.57, 17.78], [2.7, 8.26, 18.34], [0.9, 9.96, 18.93], [2.69, 5.97, 19.45], [0.9, 7.64, 20.0], [2.69, 9.38, 20.6], [0.9, 11.03, 21.19], [4.47, 10.99, 2.07], [6.26, 9.32, 2.68], [4.46, 7.56, 3.26], [6.25, 5.87, 3.79], [4.47, 9.82, 4.33], [6.26, 8.1, 4.9], [4.46, 6.39, 5.48], [6.26, 10.34, 6.01], [4.48, 8.64, 6.55], [6.26, 6.92, 7.12], [4.48, 10.87, 7.69], [6.24, 9.17, 8.26], [4.5, 7.42, 8.75], [6.25, 5.73, 9.32], [4.41, 6.18, 11.11], [6.18, 7.91, 10.45], [6.24, 4.61, 11.45], [6.21, 10.17, 11.71], [6.14, 6.69, 12.95], [4.48, 10.22, 13.41], [7.8, 4.89, 13.26], [4.5, 7.82, 14.41], [6.31, 9.42, 14.87], [4.48, 11.12, 15.59], [6.29, 7.16, 16.01], [4.48, 8.85, 16.63], [6.27, 10.5, 17.22], [4.49, 6.56, 17.75], [6.27, 8.24, 18.31], [4.48, 9.94, 18.9], [6.26, 5.97, 19.47], [4.48, 7.64, 19.99], [6.26, 9.38, 20.58], [4.48, 11.02, 21.18], [-4.47, 7.93, 10.47], [1.73, 8.28, 12.47]]}, "run_times": ["search for forms and paths on the learned potential PET-MAD, 20 runs (107 to 161 atoms): 2 to 4,133 s each on 8 vCPUs (AMD EPYC, Intel Xeon).", "search for forms and paths on the learned potential PET-MAD, 2 runs (159 to 161 atoms): 1,378 to 6,137 s each on 16 vCPUs (AMD EPYC, Intel Xeon).", "force constants on the learned potential PET-MAD, from which DFT's optimiser starts, 25 runs (159 to 161 atoms): 57 to 271 s each on 8 vCPUs (AMD EPYC, Intel Xeon).", "r²SCAN relaxations of forms, paths and saddles in the DFT code, 30 runs (159 to 161 atoms): 11 to 121 s each on one H100.", "r²SCAN single point, with a search for lower electronic states, in the DFT code, 35 runs (107 to 161 atoms): 34 to 86 s each on one H100.", "PBEsol stresses of the perfect crystal, for its lattice, in the DFT code (1 atoms): 4 s on 16 vCPUs (AMD EPYC).", "PBEsol single point, with a search for lower electronic states, in the DFT code, 11 runs (159 to 161 atoms): 26 to 36 s each on one H100.", "RPBE stresses of the perfect crystal, for its lattice, in the DFT code (1 atoms): 5 s on 16 vCPUs (AMD EPYC).", "RPBE single point, with a search for lower electronic states, in the DFT code, 11 runs (159 to 161 atoms): 28 to 49 s each on one H100.", "r²SCAN single point, with a search for lower electronic states, in the DFT code, 2 runs (108 to 160 atoms): 371 to 796 s each on 16 vCPUs (AMD EPYC).", "PBEsol single point, with a search for lower electronic states, in the DFT code (160 atoms): 453 s on 16 vCPUs (AMD EPYC).", "RPBE single point, with a search for lower electronic states, in the DFT code (160 atoms): 482 s on 16 vCPUs (AMD EPYC).", "r²SCAN relaxations of forms, paths and saddles in the DFT code, 5 runs (107 to 108 atoms): 232 to 726 s each on 8 vCPUs (AMD EPYC 9755).", "PBEsol single point, with a search for lower electronic states, in the DFT code, 4 runs (107 to 108 atoms): 311 to 730 s each on 8 vCPUs (AMD EPYC, AMD EPYC 9755).", "RPBE single point, with a search for lower electronic states, in the DFT code, 4 runs (107 to 108 atoms): 339 to 771 s each on 8 vCPUs (AMD EPYC, AMD EPYC 9755)."]}